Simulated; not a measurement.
{"formula": "KCu2NbSe4", "space_group": "Ama2", "property": "point defect", "of": {"defect": "Cu on K's site"}, "method": {"name": "HSE06 supercell at one k-point, with the atoms held where r²SCAN+rVV10 left them after a search in PBEsol, and corrected for its size", "program": "VASP 6.6.1, with our DFT code for the band gap and the permittivities, and pydefect 0.10.1 for the correction"}, "notes": ["Charges from +2 to −2 were calculated, in a supercell of 48 atoms whose images lie 9.5 Å apart. There, at one mean-value k-point, away from Γ, VASP relaxed 17 defect structures with PBEsol, and then, with r²SCAN+rVV10, the best at each charge that the defect held. A relaxation stops, often at its first step in the second functional, once it is predicted to gain under 4 meV more in the first or 8 meV in the second, and that gain is counted. One that runs out of steps may have up to 50 meV left. The size correction (after Kumagai and Oba) uses a static permittivity of 8.4 to 14.1 by axis.", "Where Cu has a partly filled d or f shell, its levels are less sure, since its structures and spins come from semilocal functionals, and a hybrid too can misplace such a shell.", "The remaining notes are on the crystal's structure and ground state.", "r²SCAN+rVV10 puts Cu's and Ag's filled d levels too high, so such a compound's gap is typically 0.6 to 1.1 eV too narrow, and can close."], "caution": "Some of these results are doubtful; see the notes after them.", "structure": {"cell": {"a": 7.62, "b": 18.814, "c": 5.639}, "sites": [["K", "4b", 0.25, 0.1822, 0], ["Cu", "4a", 0, 0, 0.2634], ["Cu", "4b", 0.25, 0.3929, 0.2453], ["Nb", "4b", 0.25, 0.3895, 0.7454], ["Se", "4b", 0.25, 0.2868, 0.4904], ["Se", "4b", 0.25, 0.4972, 0.4972], ["Se", "8c", 0.0089, 0.1076, 0.4964]], "relaxed_in": "r²SCAN+rVV10", "starting_structure": "a measured one from the Crystallography Open Database"}, "values": {"host_band_gap_eV": 2.21, "stable_charges": [0, -1], "transition_levels": [{"charges": "0/-1", "above_valence_band_eV": 2.19, "below_conduction_band_eV": 0.02}]}, "ground_state": {"method": "r²SCAN+rVV10", "program": "our DFT code", "energy_above_hull_meV_per_atom": 0, "magnetic_order": "none"}, "notes_on_the_results": {"notes": ["VASP then ran HSE06 on two of the defect's structures and on the perfect cell, with the atoms held. Those are the states that were stable in r²SCAN or might become so, with any other spin that lay lowest in PBEsol but that neither of the two could hold, and the hybrid hasn't tested any other charge. The valence-band top is the perfect cell's highest level, moved by r²SCAN's step from its k-point to the true top, and the gap of 2.2 eV is HSE06's by our DFT code.", "As the Fermi level rises through the gap, the defect's charge goes from 0 to −1. (0/−1) lies 2.19 eV above the valence-band top and 0.02 eV below the conduction-band bottom. No positive state was found to be stable in the gap.", "Counting from the valence-band top, the study from r²SCAN+rVV10's energies, in the same gap, has (0/−1) at 2.10 eV.", "At a charge of 0, it has 3 Se at 2.35 to 2.39 Å and 1 Nb at 2.77 Å, where K had 9 Se at 3.39 to 3.85 Å (of which 7 Se are now 3.90 to 6.13 Å away), and lies 2.8 Å off the site. At a charge of −1, with one unpaired electron and 72% of the atoms' spin on one Nb, it has 3 Se at 2.35 to 2.38 Å and 1 Nb at 2.79 Å, where K had 9 Se at 3.39 to 3.85 Å (of which 7 Se are now 3.90 to 6.15 Å away), and lies 2.8 Å off the site.", "At a charge of 0 and −1 it has moved so far that it is really an interstitial beside a vacancy. An electron that might trap itself beside it wasn't sought. Only the nearest neighbours are listed, so longer bonds may be left out.", "The level (0/−1) lies so near the conduction-band bottom that the charge −1 may not be stable."], "on_the_method": {"known_error": "This sort of defect wasn't checked systematically, but donors' levels deeper than 0.1 eV were 0.3 eV from measured ones on average, and anion vacancies' 0.5 eV."}}, "run_times": {"this_property": ["Our DFT code, r²SCAN single point, 2 runs (16 atoms): 21 s (24 k-points) and 43 s (120 k-points) on 4 vCPUs (AMD EPYC).", "Our DFT code, r²SCAN single point with band energies (16 atoms, 24 k-points, bands at 50 k-points): 20 s on 16 vCPUs (AMD EPYC).", "Our DFT code, r²SCAN single point with band energies (16 atoms, 24 k-points, bands at 18 k-points): 38 s on 4 vCPUs (AMD EPYC).", "Our DFT code, HSE06 single point with band energies (16 atoms, 36 k-points, bands at 3 k-points): 4.2 min on 16 vCPUs (AMD EPYC).", "Our DFT code, r²SCAN single point with band energies (16 atoms, 48 k-points, bands at 4 k-points): 33 s on 4 vCPUs (Intel Xeon).", "Our DFT code, r²SCAN DFPT Γ-point phonons, permittivity and Born charges with their ground state (16 atoms, 48 k-points, further k-points of its own for the field's response): 1.9 min on 16 vCPUs (AMD EPYC).", "Our DFT code, r²SCAN DFPT Γ-point phonons with their ground state (16 atoms, 162 k-points): 2.4 min on 16 vCPUs (AMD EPYC).", "pydefect, finite-size charge corrections, 17 runs: 2 to 5 s each on 4 vCPUs (AMD EPYC), summing to 49 s.", "Its runs, timed or not, include those on the perfect crystal, and the semilocal search for the defect's structures."]}}